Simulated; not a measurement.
{"series": "β-Hydride elimination from NEt2 in Si(NEt2)Z3, in the gas", "what_changes": "the ligand Z, which stays", "about": "These values are gathered from the members' own records, and the series may have further members that aren't given here. A pair of members is compared in the methods that have both. The methods disagree on it if two put it in opposite orders, each by more than any stated margin, and it's otherwise too close to tell if one is within that margin. Signs are counted likewise. A percentage is null where the mean size is within the margin. Agreement between methods doesn't show that they're right.", "quantities": [{"quantity": "the reaction's enthalpy at 298 K, in kJ/mol", "methods_and_checks": ["Single points, in Gaussian bases, on PBE0-D3(BJ) structures, with shared vibrational and spin–orbit terms. CCSD(T) is in a triple-zeta basis, with MP2's correction to quadruple zeta. A member may never have been made. The check that follows covers only the members that are marked as within it. On 16 measured enthalpies of reductive elimination (of H2, CH4, SiH4 or a halogen, mostly from groups 13 and 14), ωB97M-V is off by a mean of 11 kJ/mol (3.7%), and passes the marks that were set beforehand."], "members": [{"member": "SiH3(NEt2) (Z = H)", "ωB97M-V": 113.1, "PBE0-D3(BJ)": 119.0, "r²SCAN-D4": 109.5, "ωB97M(2)": 111.8, "CCSD(T)": 110.2}, {"member": "SiMe3(NEt2) (Z = Me)", "ωB97M-V": 129.5, "PBE0-D3(BJ)": 132.6, "r²SCAN-D4": 124.1, "ωB97M(2)": 126.8, "CCSD(T)": 126.2}, {"member": "SiF3(NEt2) (Z = F)", "ωB97M-V": 150.0, "PBE0-D3(BJ)": 155.2, "r²SCAN-D4": 148.4, "ωB97M(2)": 146.5, "CCSD(T)": 145.3}, {"member": "SiCl3(NEt2) (Z = Cl)", "ωB97M-V": 151.6, "PBE0-D3(BJ)": 155.7, "r²SCAN-D4": 146.8, "ωB97M(2)": 150.7, "CCSD(T)": 147.9}, {"member": "Si(NMe2)3(NEt2) (Z = NMe2, dimethylamido)", "ωB97M-V": 146.9, "PBE0-D3(BJ)": 148.0, "r²SCAN-D4": 139.7, "ωB97M(2)": 142.4, "CCSD(T)": 142.1}, {"member": "Si(NEt2)4 (Z = NEt2, diethylamido)", "ωB97M-V": 153.2, "PBE0-D3(BJ)": 147.2, "r²SCAN-D4": 142.7, "ωB97M(2)": 146.5}, {"member": "Si(NEt2)(OMe)3 (Z = OMe, methoxo)", "ωB97M-V": 149.3, "PBE0-D3(BJ)": 152.8, "r²SCAN-D4": 145.1, "ωB97M(2)": 145.7, "CCSD(T)": 145.7}], "agreement": {"margin": 4.0, "all methods": {"on_each_member's_sign": {"agree": 7, "disagree": 0}, "on_each_pair's_order": {"agree": 12, "disagree": 0, "too_close_to_tell": 9}}, "PBE0-D3(BJ) against ωB97M-V": {"on_each_member's_sign": {"agree": 7, "disagree": 0}, "on_each_pair's_order": {"agree": 12, "disagree": 0, "too_close_to_tell": 9}, "mean_difference": 2.41, "mean_absolute_difference_as_percent_of_the_mean_size": 2.9, "mean_absolute_difference_in_changes_between_members_as_percent_of_their_mean_size": 26.8}, "r²SCAN-D4 against ωB97M-V": {"on_each_member's_sign": {"agree": 7, "disagree": 0}, "on_each_pair's_order": {"agree": 12, "disagree": 0, "too_close_to_tell": 9}, "mean_difference": -5.33, "mean_absolute_difference_as_percent_of_the_mean_size": 3.8, "mean_absolute_difference_in_changes_between_members_as_percent_of_their_mean_size": 20.9}, "ωB97M(2) against ωB97M-V": {"on_each_member's_sign": {"agree": 7, "disagree": 0}, "on_each_pair's_order": {"agree": 13, "disagree": 0, "too_close_to_tell": 8}, "mean_difference": -3.31, "mean_absolute_difference_as_percent_of_the_mean_size": 2.3, "mean_absolute_difference_in_changes_between_members_as_percent_of_their_mean_size": 14.7}, "CCSD(T) against ωB97M-V": {"on_each_member's_sign": {"agree": 6, "disagree": 0}, "on_each_pair's_order": {"agree": 10, "disagree": 0, "too_close_to_tell": 5}, "mean_difference": -3.83, "mean_absolute_difference_as_percent_of_the_mean_size": 2.7, "mean_absolute_difference_in_changes_between_members_as_percent_of_their_mean_size": 5.4}}}, {"quantity": "the saddle point's enthalpy over the separate reactants at 298 K, in kJ/mol", "methods_and_checks": ["Single points, in Gaussian bases, on PBE0-D3(BJ) structures, with shared vibrational and spin–orbit terms. CCSD(T) is in a triple-zeta basis, with MP2's correction to quadruple zeta. A member may never have been made. The check that follows covers only the members that are marked as within it. A check on 9 measured activation energies (of β-hydride elimination from alkyls of B, Al and Ga, and of the decay of SiH4, Si2H6 and GeH4) missed its marks, as only 5 gave a saddle in PBE0. With ωB97M-V added for such saddles, 9 of the same cases give one, and ωB97M-V is off by a mean of 10 kJ/mol (6.3%), and most on Si2H6, whose saddle lies under its products. Its changes between like molecules are 83% off, and too few are clear for a verdict."], "members": [{"member": "SiH3(NEt2) (Z = H)", "ωB97M-V": 297.4, "PBE0-D3(BJ)": 284.5, "r²SCAN-D4": 274.2, "ωB97M(2)": 303.5, "CCSD(T)": 303.1}, {"member": "SiMe3(NEt2) (Z = Me)", "ωB97M-V": 333.9, "PBE0-D3(BJ)": 326.8, "r²SCAN-D4": 316.2, "ωB97M(2)": 336.4, "CCSD(T)": 335.1}, {"member": "SiF3(NEt2) (Z = F)", "ωB97M-V": 292.7, "PBE0-D3(BJ)": 285.1, "r²SCAN-D4": 275.4, "ωB97M(2)": 299.0, "CCSD(T)": 304.7}, {"member": "SiCl3(NEt2) (Z = Cl)", "ωB97M-V": 286.6, "PBE0-D3(BJ)": 274.4, "r²SCAN-D4": 266.1, "ωB97M(2)": 291.7, "CCSD(T)": 292.8}, {"member": "Si(NMe2)3(NEt2) (Z = NMe2, dimethylamido)", "ωB97M-V": 310.1, "PBE0-D3(BJ)": 299.4, "r²SCAN-D4": 286.5, "ωB97M(2)": 309.1, "CCSD(T)": 309.9}, {"member": "Si(NEt2)4 (Z = NEt2, diethylamido)", "ωB97M-V": 328.9, "PBE0-D3(BJ)": 316.1, "r²SCAN-D4": 307.2, "ωB97M(2)": 327.8}, {"member": "Si(NEt2)(OMe)3 (Z = OMe, methoxo)", "ωB97M-V": 300.9, "PBE0-D3(BJ)": 294.6, "r²SCAN-D4": 282.2, "ωB97M(2)": 303.5, "CCSD(T)": 306.6}], "agreement": {"margin": 4.0, "all methods": {"on_each_member's_sign": {"agree": 7, "disagree": 0}, "on_each_pair's_order": {"agree": 17, "disagree": 0, "too_close_to_tell": 4}}, "PBE0-D3(BJ) against ωB97M-V": {"on_each_member's_sign": {"agree": 7, "disagree": 0}, "on_each_pair's_order": {"agree": 19, "disagree": 0, "too_close_to_tell": 2}, "mean_difference": -9.94, "mean_absolute_difference_as_percent_of_the_mean_size": 3.2, "mean_absolute_difference_in_changes_between_members_as_percent_of_their_mean_size": 15.8}, "r²SCAN-D4 against ωB97M-V": {"on_each_member's_sign": {"agree": 7, "disagree": 0}, "on_each_pair's_order": {"agree": 19, "disagree": 0, "too_close_to_tell": 2}, "mean_difference": -20.4, "mean_absolute_difference_as_percent_of_the_mean_size": 6.6, "mean_absolute_difference_in_changes_between_members_as_percent_of_their_mean_size": 14.5}, "ωB97M(2) against ωB97M-V": {"on_each_member's_sign": {"agree": 7, "disagree": 0}, "on_each_pair's_order": {"agree": 20, "disagree": 0, "too_close_to_tell": 1}, "mean_difference": 2.93, "mean_absolute_difference_as_percent_of_the_mean_size": 1.1, "mean_absolute_difference_in_changes_between_members_as_percent_of_their_mean_size": 17.2}, "CCSD(T) against ωB97M-V": {"on_each_member's_sign": {"agree": 6, "disagree": 0}, "on_each_pair's_order": {"agree": 11, "disagree": 0, "too_close_to_tell": 4}, "mean_difference": 5.1, "mean_absolute_difference_as_percent_of_the_mean_size": 1.7, "mean_absolute_difference_in_changes_between_members_as_percent_of_their_mean_size": 26.0}}}]}